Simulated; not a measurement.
{"formula": "C10H16FeN6O2", "space_group": "Cc", "property": "band gap", "method": {"name": "HSE06, without phonons or spin–orbit coupling, but for the values that name the coupling", "program": "dft", "known_error": ""}, "notes": ["If this gap lies between the filled and the empty d levels of Fe, HSE06 may overstate it, since in pyrite it sets such levels over 1 eV farther apart than GW does (Zhang and Jiang, 2021, Front. Chem. 9, 747972).", "Coordinates of k are in the reciprocal axes of the conventional cell."], "values": {"band_gap_eV": 3.55, "gap_type": "direct", "valence_top_at": "zone-boundary point k = (1, 0, 0)", "conduction_bottom_at": "zone-boundary point k = (1, 0, 0)", "least_direct_gap_eV": 3.55, "band_gap_with_spin_orbit_eV": 3.55}, "structure": {"cell": {"a": 12.951, "b": 8.834, "c": 11.517, "beta": 100.59}, "sites": [["Fe", "4a", -0.0011, 0.2288, -0.0017], ["C", "4a", -0.0011, 0.0649, 0.6873], ["C", "4a", 0.0676, 0.1927, 0.1582], ["C", "4a", 0.1363, 0.0732, 0.33], ["C", "4a", 0.1799, 0.423, 0.1868], ["C", "4a", 0.1873, 0.2071, 0.3289], ["C", "4a", 0.2948, 0.0444, 0.0989], ["C", "4a", 0.3055, 0.2265, 0.6603], ["C", "4a", 0.3445, 0.1339, 0.0313], ["C", "4a", 0.4175, 0.1004, 0.5341], ["C", "4a", 0.4874, 0.0985, 0.9153], ["O", "4a", 0.1535, 0.3248, 0.8721], ["O", "4a", 0.377, 0.4748, 0.9118], ["N", "4a", 0.0635, 0.0664, 0.2258], ["N", "4a", 0.0879, 0.2908, 0.928], ["N", "4a", 0.1439, 0.279, 0.2247], ["N", "4a", 0.3403, 0.0971, 0.6004], ["N", "4a", 0.4189, 0.0443, 0.9927], ["N", "4a", 0.4244, 0.4155, 0.4539], ["H", "4a", -0.028, 0.2814, 0.3989], ["H", "4a", 0.0694, 0.417, 0.4561], ["H", "4a", 0.0268, 0.1207, 0.6142], ["H", "4a", 0.1137, 0.5006, 0.1651], ["H", "4a", 0.1437, -0.016, 0.3948], ["H", "4a", 0.237, 0.4703, 0.2587], ["H", "4a", 0.2552, 0.2999, 0.5974], ["H", "4a", 0.2316, 0.0672, 0.145], ["H", "4a", 0.2518, 0.2557, 0.3901], ["H", "4a", 0.2155, 0.4072, 0.1087], ["H", "4a", 0.2614, 0.1871, 0.7264], ["H", "4a", 0.3331, 0.2506, 0.0047], ["H", "4a", 0.3731, 0.2914, 0.7034], ["H", "4a", 0.4728, 0.0361, 0.832], ["H", "4a", 0.4178, 0.4698, 0.1568], ["H", "4a", 0.5025, 0.3578, 0.2612]], "relaxed_in": "r²SCAN+rVV10", "starting_structure": "a measured one from the Crystallography Open Database"}, "ground_state": {"method": "r²SCAN+rVV10", "program": "dft", "energy_above_hull_meV_per_atom": 307, "band_gap_eV": 2.36, "magnetic_order": "none"}, "notes_on_the_results": {"notes": ["Spin–orbit coupling doesn't change the gap in r²SCAN on this structure, and so is taken not to change HSE06's.", "The remaining notes are on the crystal's structure and ground state.", "Its volume ends 5% smaller than in the measured structure from which it began. The calculation leaves out thermal and zero-point expansion."]}, "run_times": {"this_property": ["HSE06 single point with band energies (70 atoms, 18 k-points, bands at 4 k-points): 82 s on 32 vCPUs (Intel Xeon).", "r²SCAN single point, 2 runs (70 atoms): 18 s (18 k-points) and 60 s (72 k-points) on 16 vCPUs (Intel Xeon).", "r²SCAN single point with band energies, 2 runs (70 atoms, 18 k-points): 24 s (bands at 11 k-points) and 71 s (bands at 51 k-points) on 16 vCPUs (Intel Xeon).", "r²SCAN+SOC single point with band energies (70 atoms, 18 k-points, with a search for the band edges over many further k-points): 3.6 min on 16 vCPUs (Intel Xeon).", "Together these used 2.5 vCPU-hours.", "Of these, the runs added for a study of the band edges with spin–orbit coupling (methods run: r²SCAN, r²SCAN+SOC) used 1.7 vCPU-hours.", "A calculation may also rest on runs that weren't added for it."]}}